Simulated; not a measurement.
{"formula": "Na3MoO3F3", "space_group": "R3", "property": "electronic permittivity and Born charges", "method": {"name": "HSE06 perturbation theory, with the ions held, on the structure from r²SCAN", "program": "dft", "known_error": "In our tests of HSE06 on 19 crystals without moments, the electronic permittivity was typically 2% from the measured one, and at worst 35% too low."}, "notes": ["The indices and the reflectance, at normal incidence, hold well below the gap and above the vibrations, and the polarisability is by Clausius and Mossotti's relation. A single permittivity is a mean over directions, and the single index and the reflectance follow from the mean electronic permittivity. The principal indices are listed lowest first, and the birefringence is their spread.", "Tensors have x along a and y in the plane of a and b, and a Born tensor is that of the atom at its site's listed position, with a row for each direction of the field. An element's sites are numbered in the structure's order.", "The structure's stability wasn't tested in HSE06.", "The remaining notes are on the crystal's structure and ground state.", "In a wide-gap oxide of Ti, V, Nb, Ta, Mo or W, the gap in r²SCAN is typically 0 to 15% below the measured edge of absorption, by our tests."], "structure": {"cell": {"a": 5.591, "c": 14.544}, "sites": [["Na", "3a", 0, 0, 0], ["Na", "3a", 0, 0, 0.2187], ["Na", "3a", 0, 0, 0.502], ["Mo", "3a", 0, 0, 0.7279], ["O", "9b", 0.029, 0.4064, 0.4448], ["F", "9b", 0.0796, 0.6916, 0.291]], "relaxed_in": "r²SCAN", "starting_structure": "a measured one from the Crystallography Open Database"}, "values": {"electronic_permittivity": 2.38, "refractive_index": 1.54, "principal_refractive_indices": [1.48, 1.574, 1.574], "birefringence": 0.093, "reflectance_below_the_gap": 0.046, "electronic_polarisability_Å3_per_formula_unit": 9.88, "electronic_permittivity_tensor": [[2.48, 0, 0], [0, 2.48, 0], [0, 0, 2.19]], "born_charges_e": [{"site": "Na1", "mean": 1.09, "tensor": [[1.18, -0.06, 0], [0.06, 1.18, 0], [0, 0, 0.92]]}, {"site": "Na2", "mean": 1.23, "tensor": [[1.24, -0.16, 0], [0.16, 1.24, 0], [0, 0, 1.21]]}, {"site": "Na3", "mean": 1.11, "tensor": [[1.07, 0.16, 0], [-0.16, 1.07, 0], [0, 0, 1.18]]}, {"site": "Mo", "mean": 4.34, "tensor": [[4.77, 0.05, 0], [-0.05, 4.77, 0], [0, 0, 3.48]]}, {"site": "O", "mean": -1.47, "tensor": [[-1.5, -0.92, 0.42], [-0.93, -1.95, 0.56], [0.31, 0.44, -0.97]]}, {"site": "F", "mean": -1.12, "tensor": [[-1.33, 0, -0.52], [0.01, -0.72, 0.07], [-0.51, 0.07, -1.29]]}]}, "ground_state": {"method": "r²SCAN", "program": "dft", "energy_above_hull_meV_per_atom": 0, "magnetic_order": "none"}, "run_times": {"this_property": ["HSE06 single point (10 atoms, 25 k-points): 8 s on 16 vCPUs (AMD EPYC).", "HSE06 DFPT permittivity and Born charges with their ground state (10 atoms, 25 k-points, further k-points of its own for the field's response): 23 s on 16 vCPUs (AMD EPYC).", "Together these used 8.3 vCPU-minutes."]}}